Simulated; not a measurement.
{"formula": "Cs3Sn4Cl12", "space_group": "Im-3m", "property": "plasma frequency and Fermi velocity", "method": {"name": "r²SCAN+rVV10", "program": "The DFT code and BoltzTraP2 26.3.1", "known_error": "In our tests on 28 metals, its plasma frequencies missed the measured ones by 13% in the median and were mostly too high, most of all in the magnets Fe and FeSn, at 1.7 and 2.6 times the measured."}, "notes": ["BoltzTraP2 interpolated the bands from 20 irreducible k-points. The sums over the Fermi surface are at 300 K, without spin–orbit coupling. The plasma frequency is Drude's, unscreened. All electrons are taken to have one mean free path λ, which isn't calculated. Correlations that make electrons heavier are left out."], "caution": "The crystal's structure or ground state is in some doubt; see the notes after the results.", "values": {"plasma_frequency_eV": 2.17, "rms_fermi_velocity_1e5_m_per_s": 7.13, "resistivity_times_mean_free_path_1e-16_ohm_m2": 76.6}, "structure": {"cell": {"a": 10.848}, "sites": [["Cs", "6b", 0, 0.5, 0.5], ["Sn", "8c", 0.25, 0.25, 0.25], ["Cl", "24h", 0, 0.2558, 0.2558]], "relaxed_in": "r²SCAN+rVV10", "starting_structure": "a calculated one from the Alexandria database"}, "ground_state": {"method": "r²SCAN+rVV10", "program": "dft", "energy_above_hull_meV_per_atom": 62, "magnetic_order": "none"}, "notes_on_the_results": {"notes": ["On their own k-mesh, these sums have 0.12 states per eV and atom at the Fermi level.", "The remaining notes are on the crystal's structure and ground state.", "In our runs, under 1% of the halogen-rich crystals that began from a measured structure were metals without moments. So the real crystal may distort, split its valences or take moments, and have a gap, though HSE06 seldom opened one in such a metal's own structure."]}, "run_times": {"this_property": ["r²SCAN+rVV10 single point with band energies, 3 runs (19 atoms, 5×5×5 k-mesh): from 11 s (bands at 20 k-points) to 87 s (bands at 320 k-points) on 16 vCPUs (Intel Xeon), summing to 2.0 min.", "BoltzTraP2, band interpolation and Boltzmann transport, 2 runs (19 atoms, 3 bands): 3 s (10 irreducible k-points) and 4 s (20 irreducible k-points) on 4 vCPUs (AMD EPYC).", "Together these used 32 vCPU-minutes."]}}